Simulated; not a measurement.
{"material": "TeO₂ on ZrNI", "family": "stacked monolayers of unlike semiconductors", "design": {"first": "ZrNI", "second": "TeO2"}, "what": "The band offsets of one monolayer on another. The barrier for an electron is the second sheet's conduction edge less the first's, and for a hole the first's valence edge less the second's. Where a sheet's two faces are of different elements, the one named last faces the other sheet. A polar sheet's free structure may be given either way up. No sheet's stability was tested. Structures are Cartesian, in Å.", "method": "Each free sheet is relaxed in r²SCAN+rVV10 within its structure type, after a rough relaxation in PBEsol. Its band edges against the vacuum are HSE06's, with r²SCAN's shift by spin–orbit coupling. A slightly strained common cell, relaxed in r²SCAN+rVV10, adds the dipole that joining makes. It stands for a twisted or incommensurate stack, on which the spacing and binding depend. The sheets' mixing of states and screening of each other are left out, as are excitons, and an alloy is one ordered cell. All is in VASP, without spin polarisation.", "check_against_measurements": {"summary": "No barrier for electrons was scored against a measurement in this family. Five between dichalcogenides of Mo, W or Pt were missed by 0.07 eV on average (Baranowski 2017, Li 2021, Catanzaro 2023, Zhao 2024, Zhang 2025). The one that was found for another sheet, from MoS₂ into BN, is converted from two measurements for holes that disagree (Xing 2020, Huberich 2026), and the calculation is 1.3 eV under their mean. The barrier for holes failed its check, mostly through doubtful measurements that it missed by up to 2.8 eV, as from WSe₂ into SnS₂ (Zribi 2019). It was 0.4 to 0.5 eV too small into BN from three dichalcogenides (Ulstrup 2019, Sushko 2020, Magorrian 2022), and 0.4 too large from MoSe₂ into PbI₂ (Xiao 2020). From WS₂ into GaS it is 0.97 eV, against 0.58 for stoichiometric GaS and 0.92 for a sulphur-poor film (Lu 2021). The least change below is a guess from those misses. No binding energy was checked.", "properties": {"barrier for electrons": {"bar": "unchecked", "least_change_taken_as_resolved": "0.6 eV"}}, "failed": {"barrier for holes": "an error in a change of 1.12 eV, against a bar of 0.35 and 1.07 for predicting no change, mostly through three doubtful measurements among nine"}}, "first": {"name": "ZrNI", "formula": "ZrNI", "structure_type": "like β-ZrNCl", "edges_against_the_facing_vacuum_eV": {"r2SCAN": {"valence": -5.432, "conduction": -4.397}, "HSE06": {"valence": -5.728, "conduction": -4.191}, "HSE06_with_spin_orbit_shift": {"valence": -5.343, "conduction": -4.175}}, "edges_in_this_cell's_zone": ["Γ", "K"], "gap_eV": 1.168, "least_direct_gap_eV": 2.398, "vacuum_rise_from_far_to_facing_side_eV": -0.0, "before_relaxing": {"symbols": ["I", "Zr", "N", "N", "Zr", "I"], "cell": [[3.62, 0.0, 0.0], [-1.81, 3.135012, 0.0], [0.0, 0.0, 21.206068]], "positions": [[1.81, 1.045004, 7.0], [0.0, 0.0, 9.303034], [-0.0, 2.090008, 9.753034], [0.0, 0.0, 11.453034], [-0.0, 2.090008, 11.903034], [1.81, 1.045004, 14.206068]]}, "relaxed": {"symbols": ["I", "Zr", "N", "N", "Zr", "I"], "cell": [[3.727446, 0.0, 0.0], [-1.863723, 3.228063, 0.0], [0.0, 0.0, 20.955264]], "positions": [[1.863723, 1.076021, 7.0], [0.0, -0.0, 9.203664], [0.0, 2.152042, 9.609057], [0.0, -0.0, 11.346207], [0.0, 2.152042, 11.7516], [1.863723, 1.076021, 13.955264]]}}, "second": {"name": "TeO2", "formula": "TeO2", "structure_type": "as in tellurite", "edges_against_the_facing_vacuum_eV": {"r2SCAN": {"valence": -6.157, "conduction": -3.107}, "HSE06": {"valence": -6.6, "conduction": -2.851}, "HSE06_with_spin_orbit_shift": {"valence": -6.601, "conduction": -2.936}}, "edges_in_this_cell's_zone": ["Γ", "Γ"], "gap_eV": 3.665, "least_direct_gap_eV": 3.665, "vacuum_rise_from_far_to_facing_side_eV": -0.0, "before_relaxing": {"symbols": ["Te", "Te", "O", "O", "O", "O", "O", "O", "Te", "Te", "O", "O"], "cell": [[5.464, 0.0, 0.0], [0.0, 5.607, 0.0], [0.0, 0.0, 18.18818]], "positions": [[5.324668, 4.923507, 10.516627], [0.139332, 0.683493, 7.671553], [4.715432, 4.608954, 8.769145], [4.250992, 3.285702, 11.18818], [0.748568, 0.998046, 9.419035], [3.945008, 0.482202, 11.18818], [1.518992, 5.124798, 7.0], [1.213008, 2.321298, 7.0], [2.871332, 2.120007, 10.516627], [2.592668, 3.486993, 7.671553], [1.983432, 3.801546, 9.419035], [3.480568, 1.805454, 8.769145]]}, "relaxed": {"symbols": ["Te", "Te", "O", "O", "O", "O", "O", "O", "Te", "Te", "O", "O"], "cell": [[5.192909, 0.0, 0.0], [0.0, 5.571095, 0.0], [0.0, 0.0, 17.974703]], "positions": [[5.083525, 4.874988, 10.424034], [0.109384, 0.696107, 7.550669], [4.474066, 4.613458, 8.643875], [4.180796, 3.175455, 10.974703], [0.718843, 0.957636, 9.330829], [3.608567, 0.389907, 10.974703], [1.584341, 5.181187, 7.0], [1.012113, 2.39564, 7.0], [2.705839, 2.08944, 10.424034], [2.48707, 3.481654, 7.550669], [1.877612, 3.743184, 9.330829], [3.315297, 1.827911, 8.643875]]}}, "alignment": "type I, with both carriers lowest in ZrNI", "barriers_from_first_into_second_eV": {"electron": 1.238, "hole": 1.259}, "stack": {"principal_strains": [[0.0123, 0.0029], [-0.0029, -0.0119]], "spacing_A": 3.305, "rigid_binding_meV_per_A2": 14.98, "rise_of_second_sheet_by_the_dipole_eV": -0.001, "before_relaxing": {"symbols": ["I", "Zr", "N", "N", "Zr", "I", "I", "Zr", "N", "N", "Zr", "I", "I", "Zr", "N", "N", "Zr", "I", "I", "Zr", "N", "N", "Zr", "I", "I", "Zr", "N", "N", "Zr", "I", "I", "Zr", "N", "N", "Zr", "I", "I", "Zr", "N", "N", "Zr", "I", "I", "Zr", "N", "N", "Zr", "I", "I", "Zr", "N", "N", "Zr", "I", "I", "Zr", "N", "N", "Zr", "I", "I", "Zr", "N", "N", "Zr", "I", "I", "Zr", "N", "N", "Zr", "I", "I", "Zr", "N", "N", "Zr", "I", "I", "Zr", "N", "N", "Zr", "I", "Te", "Te", "O", "O", "O", "O", "O", "O", "Te", "Te", "O", "O", "Te", "Te", "O", "O", "O", "O", "O", "O", "Te", "Te", "O", "O", "Te", "Te", "O", "O", "O", "O", "O", "O", "Te", "Te", "O", "O", "Te", "Te", "O", "O", "O", "O", "O", "O", "Te", "Te", "O", "O", "Te", "Te", "O", "O", "O", "O", "O", "O", "Te", "Te", "O", "O", "Te", "Te", "O", "O", "O", "O", "O", "O", "Te", "Te", "O", "O"], "cell": [[7.535875, 0.0, 0.0], [1.732131, 22.694742, 0.0], [0.0, 0.0, 28.115967]], "positions": [[5.601294, 7.564914, 7.0], [7.492493, 6.484212, 9.203664], [5.615754, 5.40351, 9.609057], [7.492493, 6.484212, 11.346207], [5.615754, 5.40351, 11.7516], [5.601294, 7.564914, 13.955264], [3.739016, 4.322808, 7.0], [5.630215, 3.242106, 9.203664], [3.753477, 2.161404, 9.609057], [5.630215, 3.242106, 11.346207], [3.753477, 2.161404, 11.7516], [3.739016, 4.322808, 13.955264], [1.876738, 1.080702, 7.0], [3.767937, -0.0, 9.203664], [3.62333, 21.61404, 9.609057], [3.767937, -0.0, 11.346207], [3.62333, 21.61404, 11.7516], [1.876738, 1.080702, 13.955264], [5.557911, 14.049126, 7.0], [7.44911, 12.968424, 9.203664], [5.572372, 11.887722, 9.609057], [7.44911, 12.968424, 11.346207], [5.572372, 11.887722, 11.7516], [5.557911, 14.049126, 13.955264], [3.695634, 10.80702, 7.0], [5.586833, 9.726318, 9.203664], [3.710094, 8.645616, 9.609057], [5.586833, 9.726318, 11.346207], [3.710094, 8.645616, 11.7516], [3.695634, 10.80702, 13.955264], [1.833356, 7.564914, 7.0], [3.724555, 6.484212, 9.203664], [1.847817, 5.40351, 9.609057], [3.724555, 6.484212, 11.346207], [1.847817, 5.40351, 11.7516], [1.833356, 7.564914, 13.955264], [7.506953, 4.322808, 7.0], [1.862278, 3.242106, 9.203664], [7.521414, 2.161404, 9.609057], [1.862278, 3.242106, 11.346207], [7.521414, 2.161404, 11.7516], [7.506953, 4.322808, 13.955264], [5.644676, 1.080702, 7.0], [0.0, 0.0, 9.203664], [7.391267, 21.61404, 9.609057], [0.0, 0.0, 11.346207], [7.391267, 21.61404, 11.7516], [5.644676, 1.080702, 13.955264], [5.514529, 20.533338, 7.0], [7.405728, 19.452636, 9.203664], [5.52899, 18.371934, 9.609057], [7.405728, 19.452636, 11.346207], [5.52899, 18.371934, 11.7516], [5.514529, 20.533338, 13.955264], [3.652252, 17.291232, 7.0], [5.543451, 16.21053, 9.203664], [3.666712, 15.129828, 9.609057], [5.543451, 16.21053, 11.346207], [3.666712, 15.129828, 11.7516], [3.652252, 17.291232, 13.955264], [1.789974, 14.049126, 7.0], [3.681173, 12.968424, 9.203664], [1.804435, 11.887722, 9.609057], [3.681173, 12.968424, 11.346207], [1.804435, 11.887722, 11.7516], [1.789974, 14.049126, 13.955264], [7.463571, 10.80702, 7.0], [1.818895, 9.726318, 9.203664], [7.478032, 8.645616, 9.609057], [1.818895, 9.726318, 11.346207], [7.478032, 8.645616, 11.7516], [7.463571, 10.80702, 13.955264], [1.746592, 20.533338, 7.0], [3.637791, 19.452636, 9.203664], [1.761052, 18.371934, 9.609057], [3.637791, 19.452636, 11.346207], [1.761052, 18.371934, 11.7516], [1.746592, 20.533338, 13.955264], [7.420189, 17.291232, 7.0], [1.775513, 16.21053, 9.203664], [7.43465, 15.129828, 9.609057], [1.775513, 16.21053, 11.346207], [7.43465, 15.129828, 11.7516], [7.420189, 17.291232, 13.955264], [8.420467, 14.906885, 17.691933], [2.044916, 15.692771, 20.565298], [7.821695, 15.173244, 19.472092], [6.578114, 14.410537, 17.141264], [2.643687, 15.426412, 18.785138], [4.166407, 12.936113, 17.141264], [6.298975, 17.663544, 21.115967], [3.887269, 16.18912, 21.115967], [4.799104, 14.747536, 17.691933], [5.666278, 15.85212, 20.565298], [5.448376, 16.473606, 18.785138], [5.017007, 14.126051, 19.472092], [4.941218, 18.689342, 17.691933], [6.101542, 19.475228, 20.565298], [4.342446, 18.955701, 19.472092], [3.098865, 18.192994, 17.141264], [6.700313, 19.208869, 18.785138], [8.223033, 16.71857, 17.141264], [2.819726, 21.446001, 21.115967], [7.943895, 19.971577, 21.115967], [8.85573, 18.529993, 17.691933], [2.187029, 19.634577, 20.565298], [1.969127, 20.256063, 18.785138], [9.073633, 17.908508, 19.472092], [7.84309, 7.341971, 17.691933], [1.467539, 8.127857, 20.565298], [7.244318, 7.60833, 19.472092], [6.000737, 6.845622, 17.141264], [2.06631, 7.861497, 18.785138], [3.58903, 5.371199, 17.141264], [5.721598, 10.098629, 21.115967], [3.309892, 8.624206, 21.115967], [4.221727, 7.182622, 17.691933], [5.088901, 8.287205, 20.565298], [4.870999, 8.908692, 18.785138], [4.43963, 6.561136, 19.472092], [4.363841, 11.124428, 17.691933], [5.524165, 11.910314, 20.565298], [3.765069, 11.390787, 19.472092], [2.521488, 10.62808, 17.141264], [6.122936, 11.643954, 18.785138], [7.645656, 9.153656, 17.141264], [2.242349, 13.881087, 21.115967], [7.366518, 12.406663, 21.115967], [8.278353, 10.965079, 17.691933], [1.609652, 12.069662, 20.565298], [1.39175, 12.691149, 18.785138], [8.496256, 10.343594, 19.472092], [8.997844, 22.471799, 17.691933], [0.890162, 0.562943, 20.565298], [8.399072, 22.738159, 19.472092], [7.155491, 21.975451, 17.141264], [1.488933, 0.296583, 18.785138], [4.743784, 20.501027, 17.141264], [5.144221, 2.533715, 21.115967], [2.732515, 1.059292, 21.115967], [5.376481, 22.312451, 17.691933], [4.511524, 0.722291, 20.565298], [4.293622, 1.343778, 18.785138], [5.594384, 21.690965, 19.472092], [3.786464, 3.559514, 17.691933], [4.946788, 4.3454, 20.565298], [3.187692, 3.825873, 19.472092], [1.944111, 3.063165, 17.141264], [5.545559, 4.07904, 18.785138], [7.068279, 1.588742, 17.141264], [1.664972, 6.316172, 21.115967], [6.789141, 4.841749, 21.115967], [7.700976, 3.400165, 17.691933], [1.032275, 4.504748, 20.565298], [0.814373, 5.126235, 18.785138], [7.918879, 2.778679, 19.472092]]}, "relaxed": {"symbols": ["I", "Zr", "N", "N", "Zr", "I", "I", "Zr", "N", "N", "Zr", "I", "I", "Zr", "N", "N", "Zr", "I", "I", "Zr", "N", "N", "Zr", "I", "I", "Zr", "N", "N", "Zr", "I", "I", "Zr", "N", "N", "Zr", "I", "I", "Zr", "N", "N", "Zr", "I", "I", "Zr", "N", "N", "Zr", "I", "I", "Zr", "N", "N", "Zr", "I", "I", "Zr", "N", "N", "Zr", "I", "I", "Zr", "N", "N", "Zr", "I", "I", "Zr", "N", "N", "Zr", "I", "I", "Zr", "N", "N", "Zr", "I", "I", "Zr", "N", "N", "Zr", "I", "Te", "Te", "O", "O", "O", "O", "O", "O", "Te", "Te", "O", "O", "Te", "Te", "O", "O", "O", "O", "O", "O", "Te", "Te", "O", "O", "Te", "Te", "O", "O", "O", "O", "O", "O", "Te", "Te", "O", "O", "Te", "Te", "O", "O", "O", "O", "O", "O", "Te", "Te", "O", "O", "Te", "Te", "O", "O", "O", "O", "O", "O", "Te", "Te", "O", "O", "Te", "Te", "O", "O", "O", "O", "O", "O", "Te", "Te", "O", "O"], "cell": [[7.535875, 0.0, 0.0], [1.732131, 22.694742, 0.0], [0.0, 0.0, 28.211495]], "positions": [[5.600605, 7.565724, 7.000215], [7.491479, 6.48459, 9.195638], [5.609845, 5.408716, 9.596428], [7.497506, 6.479583, 11.328979], [5.614652, 5.404005, 11.725013], [5.600156, 7.568951, 13.911961], [3.738202, 4.323613, 7.000588], [5.629733, 3.241641, 9.196298], [3.751863, 2.167323, 9.598743], [5.63889, 3.241105, 11.326344], [3.756847, 2.160755, 11.730069], [3.739751, 4.32108, 13.908974], [1.876435, 1.081242, 7.001573], [3.767793, 0.001771, 9.197633], [3.621823, 21.617682, 9.598081], [5.501605, 22.694343, 11.327198], [3.625772, 21.613931, 11.72911], [1.875121, 1.081279, 13.941923], [5.557378, 14.049235, 7.000178], [7.44922, 12.969056, 9.197387], [5.568045, 11.893338, 9.597036], [7.455601, 12.964867, 11.328393], [5.57153, 11.888345, 11.727144], [5.558611, 14.045105, 13.907841], [3.69475, 10.807517, 7.0], [5.587213, 9.729888, 9.195009], [3.709079, 8.650287, 9.596498], [5.59335, 9.72548, 11.323976], [3.71401, 8.646132, 11.72531], [3.697693, 10.807722, 13.912124], [1.83258, 7.565668, 7.00133], [3.722546, 6.485449, 9.195239], [1.842845, 5.404411, 9.595941], [3.722776, 6.482039, 11.326145], [1.848759, 5.401371, 11.724462], [1.836982, 7.5662, 13.942798], [7.506217, 4.323192, 7.001733], [1.860999, 3.240284, 9.196899], [7.518098, 2.160981, 9.598107], [1.862074, 3.2371, 11.328936], [7.521326, 2.157986, 11.728706], [7.507125, 4.327145, 13.93526], [5.6446, 1.08128, 7.000636], [1.731238, 22.693456, 9.199654], [7.387544, 21.619511, 9.597855], [1.736505, 22.689065, 11.332371], [7.389453, 21.613967, 11.729526], [5.642516, 1.081984, 13.925868], [5.514313, 20.534169, 7.000729], [7.406605, 19.454284, 9.196629], [5.525044, 18.378795, 9.597918], [7.414078, 19.451584, 11.325814], [5.529324, 18.373389, 11.729162], [5.521999, 20.535095, 13.911013], [3.651819, 17.291849, 7.00097], [5.542267, 16.212542, 9.195948], [3.664331, 15.132888, 9.597494], [5.547488, 16.209482, 11.324014], [3.669632, 15.131583, 11.728066], [3.652737, 17.285008, 13.923467], [1.789376, 14.049092, 7.001642], [3.680154, 12.969113, 9.197002], [1.800098, 11.887023, 9.597116], [3.678876, 12.964989, 11.326569], [1.804339, 11.886073, 11.726699], [1.79263, 14.045709, 13.941216], [7.462872, 10.80747, 7.000373], [1.818114, 9.726752, 9.19716], [7.475107, 8.647192, 9.596375], [1.820149, 9.719847, 11.329912], [7.476258, 8.643568, 11.725564], [7.461432, 10.804194, 13.926017], [1.746472, 20.533954, 7.002149], [3.638071, 19.453269, 9.197744], [1.757338, 18.372759, 9.597279], [3.636601, 19.450348, 11.328992], [1.759749, 18.370793, 11.72727], [1.749908, 20.531331, 13.946781], [7.420006, 17.291592, 7.001061], [1.774498, 16.210052, 9.197533], [7.430518, 15.131525, 9.597431], [1.777576, 16.204896, 11.329529], [7.43254, 15.131275, 11.72764], [7.413125, 17.291677, 13.921746], [8.4314, 14.89394, 17.779163], [2.038452, 15.701028, 20.663533], [7.813992, 15.173184, 19.558203], [6.58033, 14.396234, 17.227727], [2.655107, 15.427605, 18.883902], [4.14681, 12.937456, 17.224617], [6.317366, 17.661917, 21.204297], [3.88808, 16.20456, 21.211434], [4.77912, 14.75449, 17.777172], [5.683746, 15.847643, 20.650124], [5.443821, 16.479407, 18.870049], [5.019411, 14.124618, 19.55641], [4.949252, 18.681071, 17.772487], [6.094177, 19.482564, 20.659929], [4.335499, 18.950205, 19.55376], [3.098171, 18.18102, 17.229281], [6.708787, 19.209034, 18.87875], [8.213387, 16.716951, 17.237475], [2.837237, 21.444337, 21.202857], [7.943101, 19.986402, 21.21013], [8.835146, 18.537928, 17.780212], [2.204096, 19.62972, 20.651202], [1.96299, 20.260982, 18.871743], [1.539243, 17.908022, 19.560215], [7.852759, 7.329393, 17.7721], [1.460306, 8.135971, 20.659618], [7.239381, 7.608336, 19.553369], [6.003003, 6.816124, 17.240918], [2.077507, 7.861903, 18.878898], [3.565984, 5.378189, 17.237916], [5.739415, 10.097828, 21.205499], [3.310178, 8.63934, 21.210251], [4.202175, 7.190741, 17.781845], [5.106699, 8.281985, 20.652683], [4.868169, 8.913935, 18.873457], [4.440736, 6.561168, 19.562326], [4.373441, 11.115365, 17.772487], [5.517037, 11.918036, 20.6613], [3.756171, 11.389617, 19.552095], [2.519799, 10.609167, 17.22677], [6.131254, 11.64654, 18.880561], [7.62578, 9.151799, 17.226508], [2.260585, 13.87975, 21.207498], [7.36606, 12.421228, 21.211495], [8.259091, 10.968434, 17.782049], [1.627774, 12.064696, 20.654125], [1.389414, 12.695713, 18.876299], [0.96302, 10.338613, 19.561988], [9.008965, 22.461428, 17.767945], [0.883044, 0.57081, 20.657628], [6.660033, 0.042213, 19.548051], [7.156942, 21.953854, 17.219517], [1.500072, 0.297323, 18.87737], [4.712873, 20.506093, 17.247034], [5.161699, 2.532164, 21.204668], [2.732353, 1.073489, 21.210073], [5.359763, 22.321215, 17.778105], [4.529163, 0.717581, 20.651324], [4.290545, 1.349091, 18.871257], [5.599745, 21.69092, 19.558325], [3.794257, 3.551568, 17.771789], [4.939102, 4.353296, 20.660926], [3.177893, 3.822562, 19.551995], [1.944248, 3.050298, 17.216752], [5.553062, 4.079847, 18.881456], [7.052582, 1.589945, 17.226162], [1.683, 6.314713, 21.205569], [6.788219, 4.856089, 21.211076], [7.682591, 3.405619, 17.781566], [1.050514, 4.500506, 20.653785], [0.812002, 5.130857, 18.875183], [0.389627, 2.773655, 19.560683]]}}, "run_times": ["r²SCAN+rVV10 relaxation of a free sheet in VASP, on 9×9 k-points (6 atoms): 434 s on 16 vCPUs (AMD EPYC).", "r²SCAN and HSE06 bands of a free sheet in VASP, on 12×12 k-points (6 atoms): 520 s on 16 vCPUs (AMD EPYC).", "r²SCAN bands of a free sheet with spin–orbit coupling in VASP, on 24×24 k-points (6 atoms): 272 s on 16 vCPUs (Intel Xeon).", "r²SCAN+rVV10 relaxation of a free sheet in VASP, on 6×6 k-points (12 atoms): 1,991 s on 16 vCPUs (AMD EPYC).", "r²SCAN and HSE06 bands of a free sheet in VASP, on 10×8 k-points (12 atoms): 600 s on 60 vCPUs (AMD EPYC).", "r²SCAN bands of a free sheet with spin–orbit coupling in VASP, on 10×8 k-points (12 atoms): 339 s on 60 vCPUs (AMD EPYC).", "r²SCAN+rVV10 search for the stack's spacing in VASP, on 3×1 k-points (156 atoms): 2,947 s on 60 vCPUs (Intel Xeon).", "r²SCAN+rVV10 relaxation of the stack in VASP, on 3×1 k-points, 2 runs (156 atoms): 1,450 to 1,494 s each on 60 vCPUs (AMD EPYC, Intel Xeon).", "r²SCAN+rVV10 energy and dipole of the stack in VASP, on 3×1 k-points (156 atoms): 1,500 s on 60 vCPUs (AMD EPYC).", "r²SCAN+rVV10 energy and dipole of the stack's lower sheet in VASP, on 3×1 k-points (84 atoms): 577 s on 60 vCPUs (Intel Xeon).", "r²SCAN+rVV10 energy and dipole of the stack's upper sheet in VASP, on 3×1 k-points (72 atoms): 456 s on 60 vCPUs (AMD EPYC)."]}